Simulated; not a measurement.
{"formula": "Fe3Rh13", "space_group": "Amm2", "property": "magnetic ground state among collinear orders", "method": {"name": "r²SCAN", "program": "dft", "known_error": "On metals of V to Ni other than oxides and halides in our tests, it told rightly whether a magnet has a net moment or is an antiferromagnet in 82 of 96, made strong magnets' net moments 14% too large on average, and gave moments to 13 of 22 that have no magnetic order. Its competing phases and elements may have used any of our builds. Put on one zero, their energies agreed within 0.13 meV per atom in nine of ten, but about one magnetic run in fifty ended in another state."}, "notes": ["The moments are spins alone, and a site's is that within a sphere whose radius is about 0.4 of its atom's shortest bond.", "A label such as Fe1 counts that element's sites, in the structure's order.", "r²SCAN puts the magnetic metals Cr, Fe and Co too low in energy beside many of their compounds, so one that has been made can seem unstable, most of all where that element is among its competing phases.", "Plain r²SCAN's moments in the antiferromagnetic metals that we tested were about right where the measured ones are large, but 1 to 2 μB too high where those are about 2 μB or less. Plain r²SCAN also gives moments, small or large, to many metals that have no magnetic order."], "caution": "Some of these results are doubtful; see the notes after them.", "values": {"magnetic_order": "antiferromagnetic", "kind_of_order_is_decided_in_this_method": true, "net_moment_μB_per_formula_unit": 0.0, "site_moments_μB": {"Fe1": [3.32, -3.32], "Fe2": [3.32, -3.32], "Rh1": [0.05, -0.05], "Rh2": [0.15, -0.15], "Rh3": [0.19, -0.19], "Rh4": [0.11, -0.11], "Rh5": [0.2, -0.2], "Rh6": [0.11, -0.11], "Rh7": [0.1, -0.1]}, "list_of_orders": [{"order": "the ground state's order (spins opposed in none of the Fe1–Fe2 pairs at 2.75 Å, none of the Fe2–Fe2 pairs at 3.73 Å and all of the Fe1–Fe2 pairs at 4.60 Å)", "energy_meV_per_magnetic_atom": -76}, {"order": "spins opposed in none of the Fe1–Fe2 pairs at 2.75 Å, all of the Fe2–Fe2 pairs at 3.73 Å and half of the Fe1–Fe2 pairs at 4.60 Å", "energy_meV_per_magnetic_atom": -40}, {"order": "spins opposed in none of the Fe1–Fe2 pairs at 2.75 Å, all of the Fe2–Fe2 pairs at 3.73 Å and all of the Fe1–Fe2 pairs at 4.60 Å", "energy_meV_per_magnetic_atom": -38}, {"order": "spins opposed in all of the Fe1–Fe2 pairs at 2.75 Å, none of the Fe2–Fe2 pairs at 3.73 Å and none of the Fe1–Fe2 pairs at 4.60 Å", "energy_meV_per_magnetic_atom": -35}, {"order": "parallel spins", "energy_meV_per_magnetic_atom": 0}]}, "structure": {"cell": {"a": 7.581, "b": 7.495, "c": 7.622}, "sites": [["Fe", "2a", 0, 0, 0], ["Fe", "4c", 0.2535, 0, 0.2624], ["Rh", "2a", 0, 0, 0.5104], ["Rh", "2b", 0.5, 0, 0.0064], ["Rh", "2b", 0.5, 0, 0.5066], ["Rh", "4c", 0.2477, 0, 0.7592], ["Rh", "4d", 0, 0.2417, 0.255], ["Rh", "4e", 0.5, 0.2477, 0.2585], ["Rh", "8f", 0.2488, 0.2468, 0.0095]], "relaxed_in": "r²SCAN", "starting_structure": "a calculated one from the Alexandria database"}, "ground_state": {"method": "r²SCAN", "program": "dft", "energy_above_hull_meV_per_atom": 32}, "notes_on_the_results": {"notes": ["By their coarse meshes of k-points, the list's energies can be several meV off.", "Spins are parallel out to 3.84 Å, and opposed in all of the Fe1–Fe2 pairs at 4.58 Å and in all of the Fe1–Fe1 pairs at 5.34 Å. The spins form alternating (010) layers, 3.7 Å apart.", "This is the lowest state found from 15 collinear starts. The list's distances and energies, per Fe, are from rougher runs with fewer k-points, on the structure relaxed from parallel spins. With the two compared states relaxed and with the full k-points, this state lies 75 meV per Fe below parallel spins. The list leaves out further states, from −25 up."]}}